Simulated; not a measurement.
{"formula": "Y3Mg2VS8", "space_group": "R-3m", "property": "band gap and magnetic moments under pressure", "method": {"name": "r²SCAN, from cells of slightly less and more volume with the shape and atoms relaxed, at 0 K", "program": "dft", "known_error": "In our tests of r²SCAN on nine mostly stiff crystals without moments, the gap's dE/d ln V was on average 1.0 eV from the measured one and its dE/dP 7 meV per GPa, though a soft crystal's error per GPa can be many times that, and those tests say nothing of a magnet's slopes."}, "notes": ["The remaining notes are on the crystal's structure and ground state.", "r²SCAN can choose the wrong magnetic order, or give one to a crystal that really has none."], "caution": "The crystal's structure or ground state is in some doubt; see the notes after the results.", "values": {"gap_slope_with_pressure_meV_per_GPa": -20.1, "gap_slope_with_log_volume_eV": 1.38, "least_direct_gap_slope_with_log_volume_eV": 1.02, "log_moment_slope_with_log_volume": 0.21, "hydrostatic_bulk_modulus_GPa": 68.6}, "structure": {"cell": {"a": 7.77, "c": 18.723}, "sites": [["Y", "9d", 0.5, 0, 0.5], ["Mg", "6c", 0, 0, 0.3749], ["V", "3a", 0, 0, 0], ["S", "6c", 0, 0, 0.2457], ["S", "18h", 0.1541, 0.8459, 0.0778]], "relaxed_in": "r²SCAN", "starting_structure": "a calculated one from the Materials Project"}, "ground_state": {"method": "r²SCAN", "program": "dft", "energy_above_hull_meV_per_atom": 58, "band_gap_eV": 0.7, "magnetic_order": "antiferromagnetic"}, "notes_on_the_results": {"notes": ["With 2% less and more volume (steps of 0.02 in ln V), and the shape and atoms relaxed, in the same magnetic order, the pressure changes by +1.43 and −1.32 GPa, which is a bulk modulus of 68.6 GPa. Each 1% of volume changes a by 0.33% and c by 0.35%.", "The r²SCAN gap changes by −28 meV when squeezed and by +27 meV when stretched, so dE/d ln V is 1.38 eV and dE/dP is −20.1 meV per GPa.", "The least direct gap changes by −21 meV when squeezed and by +20 meV when stretched, so its dE/d ln V is 1.02 eV and its dE/dP is −14.9 meV per GPa.", "The integral of the spin density's size, which is 0.17 μB per atom, changes by −0.41% when squeezed and by +0.42% when stretched, so d ln m/d ln V is 0.21.", "The remaining notes are on the crystal's structure and ground state.", "In its magnetic order, a distortion strains the crystal by up to 0.3% and shifts atoms by up to 0.02 Å, which is averaged out in the structure that is given.", "Without a U, the gap in r²SCAN of a compound with moments on an open d shell can be several times too narrow."]}, "run_times": {"this_property": ["r²SCAN relaxation in a fixed cell, 7 runs (28 atoms, 75 k-points, spin-polarised): from 41 s (2 steps) to 5.4 min (4 steps) on 16 vCPUs, summing to 16 min.", "r²SCAN single point with band energies, 3 runs (28 atoms, 75 k-points, spin-polarised): from 41 s to 96 s (both of those: bands at 39 k-points) on 16 vCPUs, summing to 3.5 min.", "Together these used 5.1 vCPU-hours."]}}